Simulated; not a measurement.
{"formula": "YB2", "space_group": "P6/mmm", "property": "electric field gradients and quadrupole couplings", "method": {"name": "r²SCAN", "program": "dft", "known_error": "In our tests on 74 crystals, 83 quadrupole couplings of various elements lay typically 10% from the measured ones, and within 25% four times in five, though small ones can be far off."}, "notes": ["The gradients are for atoms at rest. Vzz is the tensor's principal value of largest size. A coupling is the size of eQVzz/h, for the isotope's tabulated quadrupole moment Q (Stone, IAEA, INDC(NDS)-0833, 2021)."], "caution": "Some of these results are doubtful; see the notes after them.", "values": {"sites": {"Y": {"Vzz_1e21_V_per_m2": -0.27, "asymmetry": 0.0}, "B": {"Vzz_1e21_V_per_m2": 0.32, "asymmetry": 0.0, "Vzz_axis": "along c", "isotope": "11B", "quadrupole_coupling_size_MHz": 0.311, "highest_NQR_line_MHz": 0.156}}}, "structure": {"cell": {"a": 3.299, "c": 3.866}, "sites": [["Y", "1a", 0, 0, 0], ["B", "2d", "1/3", "2/3", 0.5]], "relaxed_in": "r²SCAN", "starting_structure": "a measured one from the Crystallography Open Database"}, "ground_state": {"method": "r²SCAN", "program": "dft", "energy_above_hull_meV_per_atom": 0, "magnetic_order": "none"}, "notes_on_the_results": {"notes": ["By Löwdin's projections, B's p orbital along the axis of Vzz holds 0.88 electrons, and the two across it 0.84 each on average. These counts move charge from anions to cations, so they compare only between sites with like neighbours, and to about 0.03 electron. So small an imbalance says little about the gradient.", "At Y, a coarser mesh of k-points may change the gradient by up to a quarter, or by 0.04 × 10²¹ V/m² where it is small."]}, "run_times": {"this_property": ["r²SCAN single point with electric field gradients (3 atoms, 33,524 k-points): 6 s on 16 vCPUs (Intel Xeon).", "r²SCAN single point with electric field gradients (3 atoms, 13,125 k-points): 6 s on 4 vCPUs (AMD EPYC).", "r²SCAN single point (3 atoms, 6,800 k-points): 5 s on 4 vCPUs (Intel Xeon).", "Together these used 2.3 vCPU-minutes."]}}